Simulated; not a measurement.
{"material": "amorphous SiO₂/largely crystalline HfO₂ with an oxide layer of 75% Ta and 25% Ba", "family": "dipole layers between amorphous silica and largely crystalline hafnia", "design": {"dopant": "Ta", "codopant": "Ba", "share": 25}, "added_cations_1e14_per_cm2": {"Ba": 1.81, "Ta": 5.44}, "method": "Learned potentials made this structure. NEP89 quenched the two films, and PET-MAD relaxed them, and then, with every mass set to 25 u, melted the middle of the stack at 5000 K, held it at 3200 K for 4.5 ps, cooled it to 1400 K in 9 ps and then to 100 K, and relaxed it. r²SCAN at 500 eV (PAW, Γ point, dipole correction) then relaxed it for up to 12 steps, towards 0.12 eV/Å. Atoms tagged 0 stayed where the potentials put them, and those tagged 2 moved as one body. The undoped stacks' and crystalline oxides' values were calculated beforehand in the DFT code, with the same PAW files. A threshold shift is the vacuum step of a blank, which is the same stack with a layer of HfO₂, less this stack's.", "check_against_measurements": "This method missed its check: for six elements, differences between mean shifts were 0.32 V off, where 0.25 was allowed and predicting no change gives 0.44. That supports a large change's direction, and not its size. The other quantities are unchecked. No measured shift was compared for Ba.", "limits": "There is no silicon channel, gate metal or fixed charge, and the layer was put at the interface by hand. The potentials have no explicit long-range electrostatics. PET-MAD's energies favour large dipoles more than r²SCAN's do, so it probably exaggerates differences between layers. The slab's free faces can set its gap. The melt's height is fixed by an assumed volume for each oxide, which the added thickness mostly repeats.", "note": "This is one small glass. Its step scatters from glass to glass by 0.6 to 1.2 V, depending on the layer, so only the mean of many is a prediction. A state's shares are as the DFT code divides it among the atoms, and another division would give other shares.", "zero_of_the_shifts": "The blank only adds HfO₂ to HfO₂, which should shift nothing, yet its vacuum step lies 0.26 ± 0.05 V from that of the stack with no layer, for an unknown cause. So the zero of these shifts is unsure by about that much, and those from the blank were mostly more negative than the measured ones.", "threshold_shift_of_all_cells_V": {"mean": -0.51, "standard_error": 0.082, "cells": 127, "mean_from_the_stack_with_no_layer": -0.246}, "r2SCAN": {"vacuum_step_hafnia_less_silica_eV": -1.831, "slab_gap_eV": 3.031, "highest_filled_state_shares": {"O": 0.93, "Si": 0.05, "Hf": 0.0, "Ta": 0.0, "Ba": 0.01}, "lowest_empty_state_shares": {"O": 0.38, "Si": 0.0, "Hf": 0.11, "Ta": 0.5, "Ba": 0.0}, "threshold_shift_V": -0.555, "largest_force_left_eV_per_angstrom": 0.812, "dopants": {"Ba": {"effective_coordination_number": 5.54, "oxygen_bond_angstrom": 2.668, "share_of_its_oxygens_on_Si": 0.58, "share_of_its_oxygens_on_Hf": 0.17}, "Ta": {"effective_coordination_number": 5.26, "oxygen_bond_angstrom": 1.947, "share_of_its_oxygens_on_Si": 0.29, "share_of_its_oxygens_on_Hf": 0.38}}, "Si_O_Si_bridges": 42, "oxygens_on_one_Si": 12, "O_O_bonds": 0}, "structure_from_the_learned_potentials": {"cell_angstrom": [10.5, 10.5, 30.0], "elements": "O Si Si Si O O O Si O O O Si Si O Si O Si Si Si O Si O O Si O O O Si Si O O O O O Si O O Si O O Si O O O O Si O O Si O O O O Si O Si O O O Si Si O O Si O O O O O O O O Hf O O Hf O O O O Hf O O Hf Hf O Hf O O O Hf O Hf O O O O O Hf O Hf O O O Hf O O Hf O O Hf Hf O O Hf O O O O Hf Hf O O O O Hf O Hf O O Hf O O O Hf O O O Hf O Hf O O Hf O O Ta Ba O O O O Ta Ba Ta O O O Ta O Ta O Ta O O O O O O", "tags": "1110001111100100011011100101100111000101100000110010101100000111001000012121221112122112221111122121211122121111212222112211112222121122222211211111111111111111111111111", "positions_angstrom": [[3.216, 4.061, 12.703], [4.475, 3.879, 11.625], [6.355, 7.472, 9.287], [1.159, 3.825, 6.108], [6.919, 7.622, 6.124], [6.469, 1.469, 6.346], [10.057, 4.163, 10.053], [8.814, 3.539, 10.894], [3.454, 4.758, 15.401], [7.646, 0.571, 11.251], [1.74, 9.717, 10.552], [8.874, 3.632, 6.434], [10.361, 4.846, 8.609], [7.129, 3.675, 19.144], [3.841, 4.795, 5.912], [1.033, 4.197, 7.695], [7.846, 0.888, 7.023], [7.09, 1.324, 9.916], [4.719, 10.061, 9.978], [4.77, 3.497, 5.513], [6.887, 5.712, 11.766], [10.148, 0.682, 10.486], [9.337, 0.068, 13.083], [8.081, 8.376, 7.008], [1.217, 0.791, 8.345], [8.063, 4.635, 11.792], [1.856, 8.238, 7.526], [9.65, 0.215, 14.679], [0.666, 10.354, 9.563], [8.982, 2.022, 6.727], [10.392, 9.069, 8.978], [5.362, 2.637, 11.974], [5.518, 8.63, 10.05], [7.278, 6.535, 13.142], [2.26, 1.358, 7.242], [3.602, 4.779, 7.511], [3.718, 9.927, 8.736], [9.172, 0.884, 11.739], [2.317, 4.683, 5.32], [7.674, 2.845, 9.964], [2.794, 3.828, 14.246], [7.567, 8.204, 8.567], [1.594, 2.268, 6.094], [10.159, 4.002, 5.482], [4.715, 6.122, 5.591], [6.066, 3.047, 6.396], [5.351, 5.276, 11.875], [5.549, 0.92, 9.741], [0.318, 7.854, 8.001], [0.245, 6.421, 8.775], [2.072, 0.041, 13.026], [8.157, 9.908, 6.467], [0.488, 1.12, 14.744], [4.162, 3.597, 8.454], [9.294, 2.484, 12.034], [2.615, 9.492, 11.887], [7.372, 3.883, 5.872], [3.384, 2.216, 8.055], [7.768, 0.681, 8.608], [3.17, 9.232, 7.359], [5.41, 7.195, 6.6], [4.003, 3.935, 10.033], [7.03, 6.582, 10.434], [9.375, 8.225, 16.326], [5.585, 6.609, 8.115], [2.811, 0.039, 6.466], [4.066, 10.188, 11.441], [9.612, 7.793, 6.881], [8.996, 4.578, 7.756], [4.389, 8.449, 6.668], [5.712, 3.369, 7.968], [2.881, 8.075, 12.462], [4.311, 0.077, 24.252], [2.938, 8.721, 18.592], [5.783, 0.078, 22.867], [3.11, 3.679, 20.585], [3.018, 8.834, 24.624], [8.303, 7.076, 22.672], [4.692, 3.36, 19.397], [0.078, 8.077, 17.361], [0.389, 1.854, 18.899], [8.306, 3.577, 22.673], [7.204, 0.058, 18.988], [4.311, 3.577, 24.254], [6.895, 5.33, 23.158], [4.777, 0.458, 19.673], [0.579, 5.143, 19.113], [5.778, 7.078, 22.864], [0.212, 1.827, 24.675], [0.211, 8.828, 24.677], [6.086, 1.889, 18.998], [9.543, 5.569, 20.401], [8.515, 3.558, 20.565], [7.201, 1.813, 20.94], [2.363, 1.842, 21.09], [3.057, 0.078, 22.666], [5.459, 8.826, 24.68], [1.817, 8.83, 21.006], [9.563, 3.577, 24.255], [4.229, 6.107, 18.265], [1.644, 5.332, 23.152], [9.727, 3.579, 18.963], [8.091, 8.818, 17.075], [0.269, 2.404, 16.93], [1.648, 1.829, 23.151], [0.527, 7.08, 22.862], [3.556, 7.361, 16.008], [6.898, 1.827, 23.16], [1.951, 10.196, 16.511], [6.127, 1.617, 17.076], [5.837, 9.038, 19.4], [8.266, 7.101, 20.607], [5.783, 3.578, 22.867], [7.069, 5.285, 21.025], [1.647, 8.83, 23.15], [0.532, 0.079, 22.861], [0.209, 5.329, 24.677], [5.456, 5.329, 24.68], [4.362, 5.503, 20.669], [3.086, 10.442, 20.564], [9.561, 7.078, 24.254], [8.309, 0.071, 22.674], [6.659, 7.064, 19.262], [9.828, 0.121, 18.761], [6.108, 4.936, 17.406], [8.615, 0.07, 20.455], [3.055, 3.58, 22.67], [9.566, 0.075, 24.253], [8.269, 5.33, 24.628], [8.272, 1.83, 24.629], [0.713, 8.996, 18.966], [3.015, 5.334, 24.623], [5.976, 4.66, 14.93], [1.809, 3.515, 19.062], [6.896, 8.828, 23.157], [3.051, 7.087, 22.668], [0.53, 3.58, 22.862], [3.019, 1.83, 24.623], [4.308, 7.079, 24.252], [5.459, 1.827, 24.68], [3.02, 7.109, 20.381], [1.752, 0.349, 19.152], [8.269, 8.827, 24.63], [7.015, 10.379, 16.459], [1.177, 3.981, 14.465], [8.551, 0.96, 15.574], [5.774, 5.2, 19.306], [6.454, 2.162, 14.111], [1.335, 6.979, 19.254], [0.383, 5.178, 17.053], [8.675, 4.22, 15.189], [3.176, 2.281, 14.698], [4.772, 5.78, 16.332], [5.219, 8.395, 13.342], [3.498, 9.036, 16.772], [6.156, 7.003, 15.681], [1.84, 5.273, 20.988], [9.76, 1.795, 20.691], [10.43, 3.866, 15.879], [6.454, 10.102, 14.689], [2.324, 0.595, 14.789], [4.406, 8.604, 20.698], [7.471, 5.809, 14.903], [9.592, 8.617, 20.271], [9.892, 9.187, 15.121], [5.293, 9.319, 17.408], [8.916, 6.82, 15.64], [7.17, 8.933, 21.027], [3.873, 9.969, 15.044]]}, "structure_after_r2SCAN": {"cell_angstrom": [10.5, 10.5, 30.0], "elements": "O Si Si Si O O O Si O O O Si Si O Si O Si Si Si O Si O O Si O O O Si Si O O O O O Si O O Si O O Si O O O O Si O O Si O O O O Si O Si O O O Si Si O O Si O O O O O O O O Hf O O Hf O O O O Hf O O Hf Hf O Hf O O O Hf O Hf O O O O O Hf O Hf O O O Hf O O Hf O O Hf Hf O O Hf O O O O Hf Hf O O O O Hf O Hf O O Hf O O O Hf O O O Hf O Hf O O Hf O O Ta Ba O O O O Ta Ba Ta O O O Ta O Ta O Ta O O O O O O", "tags": "1110001111100100011011100101100111000101100000110010101100000111001000012121221112122112221111122121211122121111212222112211112222121122222211211111111111111111111111111", "positions_angstrom": [[3.13, 4.115, 12.552], [4.466, 3.872, 11.6], [6.34, 7.498, 9.302], [1.159, 3.825, 6.108], [6.919, 7.622, 6.124], [6.469, 1.469, 6.346], [10.087, 4.157, 10.049], [8.823, 3.57, 10.872], [3.331, 4.967, 15.166], [7.673, 0.578, 11.24], [1.738, 9.636, 10.581], [8.874, 3.632, 6.434], [10.361, 4.846, 8.609], [7.283, 4.238, 18.909], [3.841, 4.795, 5.912], [1.033, 4.197, 7.695], [7.846, 0.888, 7.023], [7.106, 1.34, 9.906], [4.724, 10.131, 9.944], [4.77, 3.497, 5.513], [6.904, 5.756, 11.864], [10.201, 0.676, 10.517], [9.337, 0.17, 13.135], [8.081, 8.376, 7.008], [1.217, 0.791, 8.345], [8.08, 4.675, 11.75], [1.856, 8.238, 7.526], [9.684, 0.429, 14.716], [0.699, 10.33, 9.577], [8.982, 2.022, 6.727], [10.392, 9.069, 8.978], [5.276, 2.585, 11.973], [5.538, 8.712, 10.034], [7.339, 6.49, 13.26], [2.26, 1.358, 7.242], [3.602, 4.779, 7.511], [3.718, 9.927, 8.736], [9.198, 0.907, 11.739], [2.317, 4.683, 5.32], [7.686, 2.856, 9.96], [2.711, 3.933, 14.095], [7.567, 8.204, 8.567], [1.594, 2.268, 6.094], [10.159, 4.002, 5.482], [4.715, 6.122, 5.591], [6.066, 3.047, 6.396], [5.409, 5.196, 11.955], [5.562, 0.981, 9.706], [0.318, 7.854, 8.001], [0.245, 6.421, 8.775], [2.047, 0.032, 13.027], [8.157, 9.908, 6.467], [0.537, 1.299, 14.731], [4.162, 3.597, 8.454], [9.296, 2.514, 12.017], [2.684, 9.518, 11.895], [7.372, 3.883, 5.872], [3.384, 2.216, 8.055], [7.768, 0.681, 8.608], [3.17, 9.232, 7.359], [5.41, 7.195, 6.6], [4.03, 3.971, 10.012], [6.945, 6.674, 10.542], [9.252, 8.548, 16.441], [5.585, 6.609, 8.115], [2.811, 0.039, 6.466], [4.032, 10.343, 11.373], [9.612, 7.793, 6.881], [8.996, 4.578, 7.756], [4.389, 8.449, 6.668], [5.712, 3.369, 7.968], [3.176, 8.171, 12.496], [4.372, 0.66, 24.157], [3.098, 8.974, 18.567], [5.845, 0.661, 22.772], [3.229, 4.352, 20.471], [3.08, 9.417, 24.529], [8.365, 7.659, 22.578], [4.908, 3.894, 19.475], [-0.142, 8.325, 17.571], [0.665, 2.391, 19.074], [8.368, 4.16, 22.579], [7.305, 0.596, 18.915], [4.372, 4.16, 24.16], [6.956, 5.913, 23.063], [4.866, 1.027, 19.579], [0.633, 5.72, 18.841], [5.84, 7.661, 22.77], [0.273, 2.41, 24.58], [0.273, 9.411, 24.582], [6.208, 2.419, 18.927], [9.565, 6.159, 20.144], [8.597, 4.14, 20.453], [7.285, 2.418, 20.835], [2.273, 2.447, 20.875], [3.119, 0.661, 22.571], [5.52, 9.409, 24.585], [1.842, 9.471, 20.915], [9.624, 4.16, 24.16], [4.277, 5.899, 17.908], [1.706, 5.915, 23.058], [9.91, 4.063, 18.942], [7.97, 9.256, 17.07], [0.473, 2.748, 17.009], [1.71, 2.412, 23.056], [0.588, 7.663, 22.767], [3.347, 7.515, 16.026], [6.96, 2.41, 23.065], [1.954, 10.249, 16.464], [6.171, 2.129, 17.009], [5.876, 9.614, 19.353], [8.306, 7.658, 20.497], [5.844, 4.161, 22.773], [7.137, 5.802, 20.908], [1.709, 9.413, 23.055], [0.593, 0.662, 22.766], [0.271, 5.912, 24.582], [5.518, 5.912, 24.586], [4.435, 6.197, 20.358], [3.178, 11.027, 20.472], [9.622, 7.661, 24.159], [8.37, 0.654, 22.579], [6.629, 7.625, 19.211], [10.023, 0.677, 18.809], [6.576, 5.862, 17.124], [8.72, 0.613, 20.391], [3.117, 4.163, 22.576], [9.627, 0.658, 24.159], [8.331, 5.913, 24.533], [8.333, 2.413, 24.534], [0.798, 9.485, 18.889], [3.077, 5.916, 24.529], [5.896, 4.766, 15.022], [1.973, 4.185, 18.941], [6.958, 9.411, 23.063], [3.113, 7.67, 22.573], [0.592, 4.163, 22.767], [3.081, 2.413, 24.528], [4.369, 7.662, 24.158], [5.521, 2.41, 24.585], [3.053, 7.701, 20.425], [1.981, 0.793, 18.937], [8.331, 9.41, 24.536], [6.969, 10.864, 16.41], [1.093, 4.081, 14.323], [8.63, 1.274, 15.577], [5.946, 5.712, 18.998], [6.767, 2.565, 13.902], [1.387, 7.5, 19.291], [0.463, 5.528, 16.824], [8.659, 4.458, 15.307], [3.132, 2.414, 14.594], [4.67, 5.99, 16.06], [5.618, 8.823, 13.111], [3.566, 9.212, 16.697], [5.848, 7.31, 15.268], [1.932, 5.857, 20.971], [9.843, 2.35, 20.706], [10.476, 4.065, 15.842], [6.447, 10.635, 14.62], [2.353, 0.708, 14.735], [4.448, 9.25, 20.695], [7.39, 5.994, 15.168], [9.653, 9.169, 20.245], [9.908, 9.428, 15.248], [5.329, 9.726, 17.35], [8.754, 7.151, 15.783], [7.226, 9.499, 20.95], [3.92, 10.113, 14.986]]}, "run_times": ["melt and quench of 2 cells with the learned potential PET-MAD, 64 runs (169 atoms): 2,035 to 5,130 s each on 4 vCPUs (AMD EPYC, Intel Xeon).", "r²SCAN relaxation, 128 runs (169 atoms): 124 to 1,449 s each on 16 vCPUs (AMD EPYC, Intel Xeon).", "HSE06 single point, 4 runs (169 atoms): 440 to 736 s each on 16 vCPUs (AMD EPYC, Intel Xeon)."]}